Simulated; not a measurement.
{"material": "CuZn(110) on In₂O₃(110) (bixbyite structure)", "family": "metal films on oxides and halides", "design": {"metal": "CuZn(110)", "substrate": "In2O3(110)"}, "interface": "CuZn(110) on In₂O₃(110) (bixbyite structure)", "metal_structure": "caesium chloride", "model": "A clean film on a clean face, at 0 K. It is strained to a common cell with at least six of its atoms to a layer, and never to a smaller one or a multiple of that, even where the two lattices match, so it usually meets the face at many different sites. The work of adhesion is the work to part them, or twice the metal's surface energy if that is less. The contact angle follows from it by the Young–Dupré equation.", "method": "r²SCAN+rVV10 with PAW at 450 eV, in the DFT code. The learned potential PET-MAD searched for the face's reconstruction and the film's placing, and DFT relaxed the lowest that it found, with the ceramic's lower half held and the film's outer layers rigid. There is no dipole correction. Each material's crystal and surface energy, and an insulator's band edges, were calculated once beforehand, and aren't among this design's timed runs.", "check_against_measurements": {"summary": "The work of adhesion was compared with published wetting, mostly read at second hand (Harding 1970, Ogino 1973, Li 1992, Gladkikh 2015, and others). Nearly all is of liquid drops, whose works were divided by 0.78, the median ratio of the liquids' measured tensions to the calculated surface energies. On 46 pairs, changes were 0.73 J/m² off, against 0.84 for predicting none, but changes of substrate alone were no better than predicting none, and Fe, Co and Ni on silica came out about 1 J/m² too low. So the least change is supported only for a change of metal. A single contact angle, fitted to all pairs, does better, at 0.60. Pairs that reacted in the laboratory were left out, though some are allowed here, such as Ti on MgO. The angle was not scored, and the height and the barrier are unchecked. Three pairs that were found later, on Y₂O₃ and BaTiO₃, were missed by 0.4 to 0.6 J/m², and leave those figures nearly as they are. Only 16 of the listed crystals were compared, so the rest are unchecked, as are films of Sb, Bi and compounds.", "properties": {"work of adhesion": {"bar": "missed, with an error in a change of 0.73 J/m² where at most 0.45 was allowed, and 73% of signs right where 80% were needed", "least_change_taken_as_resolved": "0.8 J/m²"}}, "failed": {"a work of adhesion's change between two substrates": "an error in a change of 0.68 J/m², against a bar of 0.45 and 0.60 for predicting no change"}}, "warnings": ["A barrier below about 1 eV may be no barrier at all, since r²SCAN's Fermi level stops near its own conduction edge, which lies up to 0.8 eV below HSE06's.", "The film is perfectly ordered, and none of its elements is let gather at a face. Its contact angle is only formal."], "caution": "Some of these results are doubtful; see the notes after them.", "work_of_adhesion_J_per_m2": 1.57, "work_to_part_J_per_m2": 1.57, "work_to_part_before_sides_relax_J_per_m2": 2.21, "work_to_part_by_PET_MAD_J_per_m2": 1.27, "given_back_as_sides_relax_J_per_m2": {"film": 0.27, "ceramic": 0.36}, "contact_angle_degrees": 92, "metal_surface_energy_J_per_m2": 1.61, "ceramic_surface_energy_mean_of_both_faces_J_per_m2": 1.53, "first_layer_above_highest_ceramic_atom_angstrom": 2.05, "first_layer_to_nearest_ceramic_atom": {"Cu–O": {"least_angstrom": 2.89, "mean_angstrom": 3.09, "film_atoms": 6, "film_atoms_near_the_least": 5, "near_means_within_angstrom": 0.35}, "Cu–In": {"least_angstrom": 2.69, "mean_angstrom": 2.96, "film_atoms": 6, "film_atoms_near_the_least": 4, "near_means_within_angstrom": 0.35}, "Zn–O": {"least_angstrom": 1.95, "mean_angstrom": 2.42, "film_atoms": 6, "film_atoms_near_the_least": 4, "near_means_within_angstrom": 0.35}, "Zn–In": {"least_angstrom": 2.63, "mean_angstrom": 2.98, "film_atoms": 6, "film_atoms_near_the_least": 4, "near_means_within_angstrom": 0.35}}, "in_the_top_angstrom_of_a_cell_of_the_bare_face": "6 O and 4 In", "area_angstrom2": 72.5, "film_principal_strains": [0.0061, 0.0061], "angle_as_laid_between_film_shortest_in_plane_bond_and_face_shortest_repeat_degrees": 15.8, "k_mesh": [3, 3, 1], "electron_barrier_with_HSE06_edges_eV": -0.02, "ceramic_HSE06_gap_on_its_mesh_eV": 2.65, "barrier_range_over_the_middle_atoms_eV": 0.35, "barrier_definition": "The bulk's HSE06 conduction edge, lined up on the electrostatic potential at the slab's middle atoms, less the slab's r²SCAN+rVV10 Fermi level. The range is the span of those atoms' line-ups. That span is between single sites of a thin, relaxed slab, and isn't the mean's error. In 173 test designs the innermost atoms alone moved the mean by at most about 0.25 eV.", "bulk_HSE06_and_r2SCAN_edges_seconds_on_16_CPUs": 905, "crystals": ["CuZn is indexed in Pm-3m, with a = 2.906 Å, as DFT relaxed it. It started from the Crystallography Open Database's entry 9008814, which PET-MAD relaxed first."], "structure_relaxed_by_PET_MAD": {"cell_angstrom": [[-2.924, 8.27, 0.0], [-8.772, 0.0, 0.0], [0.0, 0.0, 32.444]], "elements": ["O", "O", "In", "O", "In", "In", "O", "In", "O", "O", "In", "O", "O", "O", "In", "In", "O", "O", "O", "In", "O", "O", "In", "O", "In", "In", "O", "In", "O", "O", "In", "O", "O", "O", "In", "In", "O", "O", "O", "In", "O", "O", "In", "O", "In", "In", "O", "In", "O", "O", "In", "O", "O", "O", "In", "In", "O", "O", "O", "In", "O", "O", "In", "O", "In", "In", "O", "In", "O", "O", "In", "O", "O", "O", "In", "In", "O", "O", "O", "In", "Zn", "Zn", "Zn", "Zn", "Zn", "Zn", "Cu", "Cu", "Cu", "Cu", "Cu", "Cu", "Zn", "Zn", "Zn", "Zn", "Zn", "Zn", "Cu", "Cu", "Cu", "Cu", "Cu", "Cu", "Zn", "Zn", "Zn", "Zn", "Zn", "Zn", "Cu", "Cu", "Cu", "Cu", "Cu", "Cu", "Zn", "Zn", "Zn", "Zn", "Zn", "Zn", "Cu", "Cu", "Cu", "Cu", "Cu", "Cu"], "positions_angstrom": [[-2.297, 0.1, 5.5], [-5.029, 2.054, 5.558], [-7.102, 1.827, 5.794], [-2.67, 5.756, 5.714], [-7.319, 8.248, 5.914], [-10.227, 4.133, 5.922], [-9.108, 2.392, 5.707], [-4.64, 6.4, 6.093], [-6.766, 6.178, 6.046], [-9.488, 8.102, 6.023], [-1.639, 1.166, 7.237], [-9.19, 5.175, 7.426], [-6.83, 2.932, 7.524], [-2.48, 3.176, 7.482], [-4.596, 2.817, 7.577], [-10.438, 6.943, 7.495], [-4.889, 4.915, 7.729], [-3.763, 0.78, 7.808], [-3.724, 7.526, 7.733], [-7.096, 5.075, 7.827], [-9.633, 8.266, 9.02], [-0.692, 1.842, 9.082], [-10.03, 3.982, 9.168], [-6.516, 6.555, 9.336], [-7.315, 2.078, 9.428], [-4.37, 6.202, 9.388], [-2.23, 5.849, 9.417], [-4.593, 0.147, 9.639], [-5.168, 2.296, 9.661], [-7.938, 4.162, 9.713], [-10.425, 7.364, 10.9], [-4.986, 4.893, 11.02], [-2.061, 3.374, 11.035], [-3.862, 7.481, 11.066], [-1.264, 1.314, 11.177], [-7.112, 5.449, 11.177], [-3.351, 0.905, 11.279], [-7.818, 1.244, 11.336], [-8.344, 7.261, 11.34], [-4.188, 2.961, 11.419], [-8.084, 4.249, 12.672], [-10.735, 6.236, 12.722], [-4.183, 6.071, 12.713], [-5.415, 1.908, 12.936], [-1.461, 4.133, 12.986], [-4.377, -0.004, 12.96], [-6.268, 6.358, 13.048], [-7.508, 2.199, 13.211], [-0.95, 2.032, 13.263], [-3.609, 4.029, 13.312], [-7.513, 5.308, 14.514], [-3.349, 0.998, 14.644], [-3.865, 7.042, 14.623], [-8.342, 7.366, 14.666], [-10.418, 6.946, 14.755], [-4.576, 2.825, 14.752], [-7.833, 0.793, 14.911], [-9.63, 4.868, 14.989], [-6.7, 3.382, 14.947], [-1.271, 0.906, 15.032], [-3.749, 4.141, 16.263], [-6.492, 5.987, 16.27], [-7.133, 8.136, 16.331], [-9.498, 2.38, 16.618], [-4.359, 6.22, 16.535], [-7.324, 2.084, 16.554], [-5.175, 1.738, 16.618], [-1.645, 4.265, 16.909], [-10.984, 6.416, 16.856], [-2.075, -0.012, 16.976], [-4.653, 3.263, 18.03], [-7.824, 0.859, 18.277], [-7.972, 7.474, 18.167], [-6.765, 3.395, 18.232], [-7.07, 5.547, 18.287], [-1.26, 1.26, 18.43], [-9.173, 4.961, 18.578], [-4.858, 5.46, 18.525], [-2.666, 3.032, 18.633], [-10.029, 7.112, 18.564], [-14.222, 8.622, 20.776], [-14.785, 11.564, 20.562], [-18.881, 10.306, 19.777], [-16.089, 14.33, 20.312], [-20.252, 12.76, 20.47], [-20.728, 15.816, 20.968], [-11.636, 8.044, 20.864], [-12.468, 10.482, 20.915], [-16.593, 9.749, 20.89], [-13.68, 13.944, 20.878], [-17.544, 12.157, 20.905], [-18.502, 14.682, 20.973], [-12.204, 9.349, 22.964], [-13.118, 12.195, 22.73], [-16.969, 10.905, 22.95], [-14.008, 15.03, 22.965], [-17.982, 13.477, 22.955], [-16.03, 8.09, 22.813], [-16.502, 15.48, 22.71], [-14.582, 10.17, 22.751], [-18.528, 8.959, 22.768], [-15.531, 12.987, 22.496], [-19.461, 11.4, 22.493], [-20.382, 14.161, 22.771], [-14.037, 8.765, 24.889], [-15.012, 11.522, 24.889], [-18.91, 10.144, 24.889], [-15.987, 14.278, 24.889], [-19.885, 12.9, 24.889], [-20.86, 15.657, 24.889], [-11.601, 8.076, 24.889], [-12.576, 10.832, 24.889], [-16.474, 9.454, 24.889], [-13.55, 13.589, 24.889], [-17.449, 12.211, 24.889], [-18.423, 14.968, 24.889], [-12.088, 9.454, 26.944], [-13.063, 12.211, 26.944], [-16.961, 10.833, 26.944], [-14.037, 14.968, 26.944], [-17.936, 13.589, 26.944], [-15.987, 8.076, 26.944], [-16.474, 15.657, 26.944], [-14.525, 10.143, 26.944], [-18.423, 8.765, 26.944], [-15.499, 12.9, 26.944], [-19.398, 11.522, 26.944], [-20.372, 14.278, 26.944]]}, "structure_relaxed_by_DFT": {"cell_angstrom": [[-2.924, 8.27, 0.0], [-8.772, 0.0, 0.0], [0.0, 0.0, 32.444]], "elements": ["O", "O", "In", "O", "In", "In", "O", "In", "O", "O", "In", "O", "O", "O", "In", "In", "O", "O", "O", "In", "O", "O", "In", "O", "In", "In", "O", "In", "O", "O", "In", "O", "O", "O", "In", "In", "O", "O", "O", "In", "O", "O", "In", "O", "In", "In", "O", "In", "O", "O", "In", "O", "O", "O", "In", "In", "O", "O", "O", "In", "O", "O", "In", "O", "In", "In", "O", "In", "O", "O", "In", "O", "O", "O", "In", "In", "O", "O", "O", "In", "Zn", "Zn", "Zn", "Zn", "Zn", "Zn", "Cu", "Cu", "Cu", "Cu", "Cu", "Cu", "Zn", "Zn", "Zn", "Zn", "Zn", "Zn", "Cu", "Cu", "Cu", "Cu", "Cu", "Cu", "Zn", "Zn", "Zn", "Zn", "Zn", "Zn", "Cu", "Cu", "Cu", "Cu", "Cu", "Cu", "Zn", "Zn", "Zn", "Zn", "Zn", "Zn", "Cu", "Cu", "Cu", "Cu", "Cu", "Cu"], "positions_angstrom": [[-2.297, 0.1, 5.5], [-5.029, 2.054, 5.558], [-7.102, 1.827, 5.794], [-2.67, 5.756, 5.714], [-7.319, 8.248, 5.914], [-10.227, 4.133, 5.922], [-9.108, 2.392, 5.707], [-4.64, 6.4, 6.093], [-6.766, 6.178, 6.046], [-9.488, 8.102, 6.023], [-1.639, 1.166, 7.237], [-9.19, 5.175, 7.426], [-6.83, 2.932, 7.524], [-2.48, 3.176, 7.482], [-4.596, 2.817, 7.577], [-10.438, 6.943, 7.495], [-4.889, 4.915, 7.729], [-3.763, 0.78, 7.808], [-3.724, 7.526, 7.733], [-7.096, 5.075, 7.827], [-9.633, 8.266, 9.02], [-0.692, 1.842, 9.082], [-10.03, 3.982, 9.168], [-6.516, 6.555, 9.336], [-7.315, 2.078, 9.428], [-4.37, 6.202, 9.388], [-2.23, 5.849, 9.417], [-4.593, 0.147, 9.639], [-5.168, 2.296, 9.661], [-7.938, 4.162, 9.713], [-10.425, 7.364, 10.9], [-4.986, 4.893, 11.02], [-2.061, 3.374, 11.035], [-3.862, 7.481, 11.066], [-1.264, 1.314, 11.177], [-7.112, 5.449, 11.177], [-3.351, 0.905, 11.279], [-7.818, 1.244, 11.336], [-8.344, 7.261, 11.34], [-4.188, 2.961, 11.419], [-8.088, 4.252, 12.659], [-10.735, 6.237, 12.71], [-4.182, 6.071, 12.721], [-5.416, 1.914, 12.923], [-1.462, 4.133, 12.998], [-4.378, -0.0, 12.966], [-6.268, 6.358, 13.03], [-7.506, 2.203, 13.216], [-0.95, 2.029, 13.251], [-3.611, 4.026, 13.303], [-7.515, 5.312, 14.511], [-3.347, 1.002, 14.623], [-3.863, 7.044, 14.609], [-8.345, 7.366, 14.647], [-10.419, 6.949, 14.758], [-4.575, 2.83, 14.756], [-7.829, 0.796, 14.899], [-9.632, 4.872, 14.982], [-6.703, 3.387, 14.922], [-1.268, 0.909, 15.032], [-3.748, 4.143, 16.252], [-6.486, 6.001, 16.244], [-7.131, 8.146, 16.318], [-9.501, 2.39, 16.588], [-4.356, 6.222, 16.534], [-7.323, 2.095, 16.548], [-5.17, 1.748, 16.594], [-1.65, 4.271, 16.921], [-10.984, 6.431, 16.841], [-2.068, -0.0, 16.945], [-4.652, 3.265, 18.039], [-7.83, 0.878, 18.271], [-7.99, 7.477, 18.116], [-6.77, 3.417, 18.177], [-7.068, 5.56, 18.272], [-1.265, 1.275, 18.408], [-9.17, 4.97, 18.565], [-4.855, 5.47, 18.508], [-2.657, 3.055, 18.627], [-10.031, 7.123, 18.554], [-14.217, 8.634, 20.759], [-14.801, 11.545, 20.581], [-18.895, 10.35, 19.76], [-16.122, 14.296, 20.33], [-20.26, 12.762, 20.47], [-20.782, 15.766, 20.984], [-11.651, 8.03, 20.804], [-12.46, 10.476, 20.878], [-16.607, 9.707, 20.847], [-13.715, 13.914, 20.855], [-17.513, 12.141, 20.881], [-18.527, 14.703, 20.946], [-12.204, 9.332, 22.913], [-13.115, 12.181, 22.661], [-16.939, 10.897, 22.907], [-13.973, 15.057, 22.918], [-17.978, 13.477, 22.903], [-16.039, 8.089, 22.763], [-16.495, 15.47, 22.658], [-14.568, 10.153, 22.739], [-18.528, 9.005, 22.696], [-15.516, 13.0, 22.55], [-19.452, 11.409, 22.511], [-20.37, 14.133, 22.76], [-14.039, 8.76, 24.834], [-15.014, 11.516, 24.834], [-18.912, 10.138, 24.834], [-15.988, 14.273, 24.834], [-19.887, 12.894, 24.834], [-20.861, 15.651, 24.834], [-11.602, 8.07, 24.834], [-12.577, 10.827, 24.834], [-16.476, 9.449, 24.834], [-13.552, 13.584, 24.834], [-17.45, 12.205, 24.834], [-18.425, 14.962, 24.834], [-12.09, 9.449, 26.889], [-13.064, 12.205, 26.889], [-16.963, 10.827, 26.889], [-14.039, 14.962, 26.889], [-17.937, 13.584, 26.889], [-15.988, 8.07, 26.889], [-16.475, 15.651, 26.889], [-14.526, 10.138, 26.889], [-18.425, 8.76, 26.889], [-15.501, 12.894, 26.889], [-19.399, 11.516, 26.889], [-20.374, 14.273, 26.889]]}, "notes_on_the_results": {"known_limit": "The size of a negative barrier is unsure. Such a value says only that this method finds no barrier, with r²SCAN+rVV10's Fermi level above even HSE06's bulk conduction edge. Electrons can then enter the ceramic and bend its bands over 1 to 3 nm, so the value depends on the depth at which it's read, which here is the middle of a thin slab. On TiO₂ and titanates, and less so on NaTaO₃ and WO₃, a negative value may come more from the line-up than from bending, as it depends on which atoms place the edge. Which atoms place the edge correctly wasn't established."}, "run_times": ["search of a film's placings with PET-MAD (128 atoms): 139 s on 16 vCPUs (AMD EPYC).", "r²SCAN+rVV10 relaxation of a slab, 5 runs (48 to 128 atoms): 36 to 369 s each on 16 vCPUs (AMD EPYC, Intel Xeon).", "r²SCAN+rVV10 levels of a slab (128 atoms): 91 s on 16 vCPUs (AMD EPYC)."]}